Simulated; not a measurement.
{"formula": "NiCu3Zn4", "space_group": "P4/mmm", "property": "magnetic moments under pressure", "method": {"name": "r²SCAN, from cells of slightly less and more volume with the shape and atoms relaxed, at 0 K", "program": "dft", "known_error": "In our tests of r²SCAN on three strongly magnetic metals, the net moment's fall with pressure was within 12% of the measured one in two of them, but three times too small in YFe₂, and in 29 crystals whose d ln m/d ln V was 1 or more, another meta-GGA found no magnetic order in half, and typically differed by a factor of two in the rest."}, "caution": "The crystal's structure or ground state is in some doubt; see the notes after the results.", "structure": {"cell": {"a": 2.69, "c": 13.529}, "sites": [["Ni", "1a", 0, 0, 0], ["Cu", "1b", 0, 0, 0.5], ["Cu", "2g", 0, 0, 0.2456], ["Zn", "2h", 0.5, 0.5, 0.118], ["Zn", "2h", 0.5, 0.5, 0.3726]], "relaxed_in": "r²SCAN", "starting_structure": "a calculated one from the Alexandria database"}, "values": {"log_moment_slope_with_log_volume": null, "hydrostatic_bulk_modulus_GPa": null}, "ground_state": {"method": "r²SCAN", "program": "dft", "energy_above_hull_meV_per_atom": 9, "magnetic_order": "ferromagnetic", "kind_of_order_is_decided_in_this_method": false}, "notes_on_the_results": {"notes": ["Under pressure the cell has a strain that costs next to nothing, so no slope is given.", "The remaining notes are on the crystal's structure and ground state.", "The magnetic order is undecided, since the lowest states are too close to rank with confidence. DFT often gives a metal weak moments that the real one lacks, so this one's may not be real."]}, "run_times": {"this_property": ["r²SCAN relaxation in a fixed cell, 3 runs (8 atoms, 900 k-points, spin-polarised): from 17 s (3 steps) to 26 s (4 steps) on 16 vCPUs (AMD EPYC), summing to 62 s."]}}